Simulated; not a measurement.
{"formula": "InAl3P4", "space_group": "P-43m", "property": "point defect", "of": {"defect": "P on In's site"}, "method": {"name": "DD-RSH-CAM supercell at one k-point, with the atoms relaxed from where r²SCAN left them after a search in PBEsol, and corrected for its size, with r²SCAN's changes of energy in a larger supercell of 96 atoms", "program": "VASP 6.6.1, with our DFT code for the band gap and the permittivities, and pydefect 0.10.1 for the correction", "known_error": "This sort of defect wasn't checked systematically, but donors' levels deeper than 0.1 eV were 0.4 eV from measured ones on average, and anion vacancies' 0.2 eV; those tests had no larger supercell and no relaxation in the hybrid."}, "notes": ["VASP then relaxed the perfect cell and five of the defect's structures in DD-RSH-CAM, on the same lattice. The perfect cell's atoms hardly moved. The valence-band top is the perfect cell's highest level, moved by r²SCAN's step from its k-point to the true top, and the gap of 2.6 eV is DD-RSH-CAM's by our DFT code. DD-RSH-CAM's share of exact exchange falls from 100% at short range to 13% at long range, which is the inverse of the crystal's electronic permittivity, and is half way between at 0.4 Å.", "Only the nearest neighbours are listed, so longer bonds may be left out.", "The remaining notes are on the crystal's structure and ground state.", "The gap in r²SCAN is typically 20 to 30% too narrow, by our tests."], "structure": {"cell": {"a": 5.58}, "sites": [["In", "1a", 0, 0, 0], ["Al", "3c", 0, 0.5, 0.5], ["P", "4e", 0.261, 0.261, 0.261]], "relaxed_in": "r²SCAN", "starting_structure": "an ordered model of a disordered alloy, made by putting other elements into a structure from the Materials Project or the Crystallography Open Database and relaxing it with the learned potential PET-OMat"}, "values": {"host_band_gap_eV": 2.56, "stable_charges": [2, 1, 0, -1], "transition_levels": [{"charges": "+2/+1", "above_valence_band_eV": 1.42, "below_conduction_band_eV": 1.14}, {"charges": "+1/0", "above_valence_band_eV": 1.75, "below_conduction_band_eV": 0.81}, {"charges": "0/-1", "above_valence_band_eV": 2.27, "below_conduction_band_eV": 0.29}], "capture_of_a_carrier": {"charge_before": 1, "captures": "hole", "zero_phonon_line_eV": 1.42, "relaxation_energy_eV": 0.29, "mean_phonon_energy_meV": 42, "huang_rhys_factor": 7.0, "classical_barrier_to_nonradiative_capture_eV": 1.09, "emission_peak_if_radiative_eV": 1.13, "emission_width_at_300_K_eV": 0.32}}, "ground_state": {"method": "r²SCAN", "program": "our DFT code", "energy_above_hull_meV_per_atom": 12, "magnetic_order": "none"}, "notes_on_the_results": {"notes": ["Charges from +2 to −2 were calculated, in a supercell of 48 atoms whose images lie 9.7 Å apart. There, at one mean-value k-point, away from Γ, VASP relaxed 14 defect structures with PBEsol, and then, with r²SCAN, the best at each charge that the defect held. A relaxation stops, often at its first step in the second functional, once it is predicted to gain under 4 meV more in the first or 8 meV in the second, and that gain is counted. One that runs out of steps may have up to 50 meV left. The size correction (after Kumagai and Oba) uses a static permittivity of 10.2.", "With r²SCAN, VASP also relaxed the states that are stable or nearly so in a larger supercell, of 96 atoms whose images lie 13.7 Å apart, and corrected them likewise. That changed their energies by +0.09 eV at +2, +0.03 eV at +1, −0.01 eV at 0, −0.02 eV at −1 and +0.03 eV at −2. DD-RSH-CAM wasn't run in that cell, and its energies at those charges are given the same changes.", "As the Fermi level rises through the gap, the defect's charge goes from +2 to +1, then 0, then −1. (+2/+1) lies 1.42 eV above the valence-band top and 1.14 eV below the conduction-band bottom. (+1/0) lies 1.75 eV above the valence-band top and 0.81 eV below the conduction-band bottom. (0/−1) lies 2.27 eV above the valence-band top and 0.29 eV below the conduction-band bottom.", "Counting from the valence-band top, the study from r²SCAN's energies, in HSE06's gap of 2.4 eV, has (+2/+1) at 1.21 eV; (+1/0) at 1.60 eV; (0/−1) at 2.15 eV. That puts (+2/+1) 1.20 eV, (+1/0) 0.81 eV and (0/−1) 0.25 eV below HSE06's conduction-band bottom.", "At a charge of +2, it has 4 P at 2.25 Å, where In had 4 P at 2.52 Å. At a charge of +1, with one unpaired electron and 79% of the atoms' spin on five P, it has 4 P at 2.33 Å, where In had 4 P at 2.52 Å. At a charge of 0, it has 4 P at 2.40 to 2.44 Å, where In had 4 P at 2.52 Å. At a charge of −1, with one unpaired electron and 69% of the atoms' spin on three P, it has 3 P at 2.29 to 2.34 Å, where In had 4 P at 2.52 Å, and lies 1.0 Å off the site.", "The defect's own relaxation in DD-RSH-CAM gained 0.01 eV at +2, 0.00 eV at +1, 0.00 eV at 0, 0.02 eV at −1 and 0.01 eV at −2.", "At a charge of +1 the defect can capture a hole from the valence-band top, which frees 1.42 eV. The atoms then move, by 1.2 amu^½ Å in mass-weighted distance, and give 0.29 eV to phonons, so the emission peaks at 1.13 eV. Of that relaxation, 0.07 eV is the correction for the cell's size, mostly for the ions' polarisation beyond it. The motion and its forces are only those within the cell. By the forces that set off that motion, the phonons' mean energy is 42 meV, and so the Huang–Rhys factor is 7.0. That makes the band 0.26 eV wide at half its height in the cold, and 0.32 eV at 300 K. The two states' parabolas cross 1.1 eV up, which is the classical barrier to capture without light. Any error in DD-RSH-CAM's gap passes into these energies. Stiff modes rule the phonons' mean energy, so the Huang–Rhys factor is a lower bound. This hybrid's light wasn't checked against measurement."]}, "run_times": {"this_property": ["Our DFT code, r²SCAN DFPT permittivity and Born charges with their ground state (8 atoms, 5×5×5 k-mesh, 5×5×5 k-mesh for the density and further k-points of its own for the field's response): 13 s on 4 vCPUs (AMD EPYC).", "Our DFT code, RPA@r²SCAN dielectric matrix at one q-point with its ground state (8 atoms, 4 k-points, 725 empty bands, 150 eV screening cutoff): 9 s on 16 vCPUs (AMD EPYC).", "Our DFT code, DD-RSH-CAM single point (8 atoms, 54 k-points): 12 s on 16 vCPUs (AMD EPYC).", "Our DFT code, r²SCAN single point (8 atoms, 54 k-points): 6 s on 4 vCPUs (AMD EPYC).", "Our DFT code, HSE06 single point (8 atoms, 54 k-points): 10 s on 16 vCPUs (AMD EPYC).", "Our DFT code, r²SCAN single point with band energies (8 atoms, 108 k-points, bands at 4 k-points): 5 s on 4 vCPUs (AMD EPYC).", "Our DFT code, r²SCAN DFPT Γ-point phonons, permittivity and Born charges with their ground state (8 atoms, 5×5×5 k-mesh, 5×5×5 k-mesh for the density and further k-points of its own for the field's response): 13 s on 16 vCPUs (AMD EPYC).", "pydefect, finite-size charge corrections, 24 runs: 1 to 3 s each on 4 vCPUs, summing to 51 s.", "Its runs, timed or not, include those on the perfect crystal, and the semilocal search for the defect's structures."]}}